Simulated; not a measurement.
{"subject": "Diffusion of S in place of Ni, with one Ni vacancy, along the coincidence interface of NiAl(110) with O-terminated α-quartz SiO2(0001)", "series": ["Vacancies, alone or with a guest, diffusing along the coincidence interface of NiAl(110) with O-terminated α-quartz SiO2(0001), in which the moving element changes", "Diffusion of S in place of Ni, with one Ni vacancy, along interfaces of NiAl (CsCl type), in which the liner or cap changes"], "method": "Plane-wave PAW r²SCAN, at a cutoff of 540 eV, with no spin–orbit coupling, zero-point energy, tunnelling or entropy. The periodic cell has 320 sites and one defect, 8.6 Å from its images. Its size is fixed, as are the atoms at its second interface, 12.1 Å away through the NiAl and 10.9 Å on the other side. The perfect crystal's cell has 128 sites, and meshes that are about as dense. A learned potential proposed the defect's forms and the hops between them, some of several atoms at once, from 4.5 Å into the NiAl, where heights are negative, to 1.0 Å beyond the interface. The guest wasn't tried on the sites of the SiO2 or inside that, where it may lie lower. An optimiser of ours then relaxed on r²SCAN's forces the forms that might be lowest, and the forms and saddles of the lowest routes, aiming at 0.03 eV/Å, on 2 k-points and with a Gaussian smearing of 0.25 eV. Those runs had no spin. It passed by those of the host's hops that the potential, corrected by the case's DFT results, put about 0.3 eV or more under their route's top. Hops in which atoms pass from site to site in a ring round the cell, or that take an antisite about half its width from the rest of the defect, were left out. Each relaxed hop was traced from end to end, in steps that move no atom by more than about 1 Å, so a short one may have no points but its ends and its top. No frequencies were calculated. Each energy is a single point on 14 k-points, with a search for lower electronic states, extrapolated from a smearing of 0.15 eV. There the program solves a few k-points and interpolates to the rest, and the search's trials take a coarser mesh. The other methods are such single points on r²SCAN's deciding structures, on 14 k-points, scaled to their own volume of NiAl: PBEsol (510 eV, lengths × 0.9993) and RPBE (510 eV, lengths × 1.0186). Lengths, charges and moments are r²SCAN's. A route is a chain of hops that carries S on without end, at least partly along the named direction, and its migration barrier is its highest point over that defect's lowest form. A guest and its vacancy or extra atom travel together, within about half the cell's width, so routes on which they part are left out. Of the host's atoms only Ni was sent from site to site, so forms and routes with antisites weren't sought, though any that turned up count. They could raise or lower the barrier. Each migration barrier counts from the lowest state in its own cell, so where the interface binds the mover it can have a higher one than the crystal and still carry more.", "known_errors": "In random cases without a gap, a second search, twice as hard and on another potential, changed the easiest direction's value by 0.03 eV on average (2% of the mean value), and by over 0.1 eV in 4 of 32, and the other direction's by 0.02 eV on average (1% of the mean value), and by over 0.1 eV in 3 of 32. In tests, mostly of metals' grain boundaries, a new search in a cell of about twice the area changed the easiest direction's value by 0.15 eV on average (8% of the mean value), and by over 0.1 eV in 7 of 12, and the other direction's by 0.13 eV on average (6% of the mean value), and by over 0.1 eV in 3 of 11. One ordered boundary or interface at 0 K isn't a real one, which is more disordered and has many routes. ", "lab_check": "This sort missed its lab check, of activation energies along wires' interfaces. Differences between liners or caps were off by 0.39 eV, or 128% of their measured size. Real liners and caps are often amorphous, and ours are crystals.", "clean_interface": {"method": "r²SCAN", "surface_cells_of_wire_and_partner": [15, 8], "angle_between_their_shortest_lattice_vectors_deg": 30.0, "wire_strain_percent": 0, "partner_principal_strains_percent": [2.9, 0.8], "wire_thickness_A": 12.1, "partner_thickness_A": 10.9, "wire_atoms_in_a_full_layer": 30, "wire_atoms_added_at_the_interface": 4, "wires_outer_layers": [{"atoms": 5, "spacing_from_the_partners_first_layer_A": 0.46}, {"atoms": 29, "spacing_from_the_partners_first_layer_A": 2.39}], "pairs_across_the_interface": {"Al-O": {"shortest_A": 1.72, "within_2.24_A": {"pairs_per_nm2": 14.4, "mean_A": 1.88}}, "Al-Si": {"shortest_A": 2.82}, "Ni-O": {"shortest_A": 2.18, "within_2.28_A": {"pairs_per_nm2": 1.1, "mean_A": 2.21}}, "Ni-Si": {"shortest_A": 3.21}}, "work_of_separation_J_m2": 5.68, "parted_face": "The faces keep the interface's own arrangement or number of atoms, so they aren't both perfect.", "work_of_adhesion_against_a_perfect_face_J_m2": 5.0, "work_of_parting_one_layer_within_the_wire_J_m2": 3.37, "bonds_that_the_partners_bare_face_formed_A": {"O-O": [1.44, 1.61, 1.61, 1.61, 1.61, 1.62, 1.62]}, "partner": "Every layer of it has distorted, by 0.31 to 1.19 Å.", "found_by": "learned potentials' searches over translations and the number of the wire's formula units, with the lowest forms relaxed in r²SCAN. The orientation and termination were chosen, and the interface was kept sharp.", "antisites": "The clean interface already has Ni on sites of the crystal's Al (1.3 to 1.6 Å from the plane). Sites here are named by their atoms in the clean cell. So a guest or vacancy in such an atom's place is really on the other sublattice, and its binding includes that antisite's removal, while the other element in its place restores the crystal's order."}, "doubts": ["Some of these results are doubtful; see the notes after them."], "in_the_perfect_crystal": [{"defect": "S in place of Ni, with one Ni vacancy", "searched": {"PET-MAD": {"starts": 20, "forms": 8, "paths": 120}, "r²SCAN": {"forms": 2, "paths": 4, "further_tops_looked_at": 3}}, "forms": [{"form": "A", "S": {"neighbours_A": {"Al": [2.38, 2.38, 2.38, 2.38]}, "next_atom_beyond_those_A": 2.77, "Voronoi_volume_A3": 13.5, "from_the_nearest_Ni_site_A": 0.43, "Bader_charge_e": -1.9}, "emptiest_Ni_site_before_it_was_emptied": {"neighbours_A": {"Al": [2.48, 2.48, 2.48, 2.48, 2.48, 2.48, 2.48, 2.48], "Ni": [2.86, 2.86, 2.86, 2.86, 2.86, 2.86]}, "next_atom_beyond_those_A": 4.05, "Voronoi_volume_A3": 11.7}, "nearest_atom_to_that_site_now_A": 2.42, "S_to_that_A": 2.44, "over_the_lowest_form_eV": {"r²SCAN": 0.0}}, {"form": "B", "S": {"neighbours_A": {"Al": [2.42, 2.44, 2.54, 2.54, 2.56, 2.57, 2.71, 2.74], "Ni": [2.79, 2.8, 2.91, 2.97, 3.1, 3.11]}, "next_atom_beyond_those_A": 3.83, "Voronoi_volume_A3": 12.8, "from_the_nearest_Ni_site_A": 0.22, "Bader_charge_e": -1.77}, "emptiest_Ni_site_before_it_was_emptied": {"neighbours_A": {"Al": [2.48, 2.48, 2.48, 2.48, 2.48, 2.48, 2.48, 2.48], "Ni": [2.86, 2.86, 2.86, 2.86, 2.86, 2.86]}, "next_atom_beyond_those_A": 4.05, "Voronoi_volume_A3": 11.7}, "nearest_atom_to_that_site_now_A": 2.36, "S_to_that_A": 4.26, "over_the_lowest_form_eV": {"r²SCAN": 0.31}}], "main_hops": [{"hop": 1, "between_forms": ["A", "A"], "atoms_that_move_A": [["S", 2.01]], "S_at_the_top": {"neighbours_A": {"Al": [2.23, 2.23, 2.23, 2.24]}, "next_atom_beyond_those_A": 3.3, "Voronoi_volume_A3": 15.5, "Bader_charge_e": -1.84}, "top_over_its_two_ends_eV": {"r²SCAN": [0.7, 0.7]}, "top_over_the_lowest_form_eV": {"r²SCAN": 0.7}}, {"hop": 2, "between_forms": ["B", "A"], "atoms_that_move_A": [["Ni", 2.94]], "Ni_at_the_top": {"neighbours_A": {"S": [2.22], "Al": [2.23, 2.26, 2.31, 2.35]}, "next_atom_beyond_those_A": 2.95, "Voronoi_volume_A3": 14.7}, "top_over_its_two_ends_eV": {"r²SCAN": [2.36, 2.67]}, "top_over_the_lowest_form_eV": {"r²SCAN": 2.67}}], "lowest_route_in_any_direction": {"hops_in_a_repeat": 7, "repeat_A": 2.86, "highest_hop": 2, "migration_barrier_eV": {"r²SCAN": 2.67, "PBEsol": 2.5, "RPBE": 2.31}}}], "at_the_interface": [{"defect": "S in place of Ni, with one Ni vacancy", "searched": {"PET-MAD": {"starts": 292, "forms": 351, "paths": 398}, "r²SCAN": {"forms": 100, "paths": 3, "further_tops_looked_at": 24}}, "forms": [{"form": "A", "S": {"height_A": -1.59, "neighbours_A": {"Ni": [2.27, 2.3, 2.33, 2.33]}, "next_atom_beyond_those_A": 2.68, "Voronoi_volume_A3": 17.8, "from_the_nearest_Ni_site_A": 0.16}, "emptiest_Ni_site_before_it_was_emptied": {"height_A": -1.55, "neighbours_A": {"Al": [2.29, 2.31, 2.48, 2.52, 2.61], "Ni": [2.48, 2.59, 2.74]}, "next_atom_beyond_those_A": 2.88, "Voronoi_volume_A3": 14.7}, "nearest_atom_to_that_site_now_A": 2.14, "S_to_that_A": 2.6, "host_atoms_well_off_their_sites": 1, "over_the_lowest_form_eV": {"r²SCAN": 0.0}}, {"form": "B", "S": {"height_A": -1.58, "neighbours_A": {"Ni": [2.28, 2.29, 2.31, 2.33]}, "next_atom_beyond_those_A": 2.69, "Voronoi_volume_A3": 17.5, "from_the_nearest_Ni_site_A": 0.1}, "emptiest_Ni_site_before_it_was_emptied": {"height_A": -1.55, "neighbours_A": {"Al": [2.29, 2.31, 2.48, 2.52, 2.61], "Ni": [2.48, 2.59, 2.74]}, "next_atom_beyond_those_A": 2.88, "Voronoi_volume_A3": 14.7}, "nearest_atom_to_that_site_now_A": 2.13, "S_to_that_A": 2.55, "over_the_lowest_form_eV": {"r²SCAN": 0.09}}], "main_hops": [], "lowest_route_along_[001]": "None was finished.", "lowest_route_along_[1-10]": "None was finished."}], "no_result": "These searches give no migration barrier along the interface.", "notes_on_the_results": {"doubts": ["At the interface a lone Ni vacancy's lowest route passes through antisites in r²SCAN. Those weren't sought systematically beside the guest, so the guest's barrier may be too high, and its values don't compare with that vacancy's."]}, "run_times": ["search for forms and paths on the learned potential PET-MAD, 2 runs (127 to 319 atoms): 36 to 37,968 s each on 16 vCPUs (AMD EPYC, AMD EPYC 9755).", "r²SCAN relaxations of forms, paths and saddles in the DFT code, 119 runs (319 atoms): 164 to 8,475 s each on 16 vCPUs (AMD EPYC 9755, Intel Xeon 6975P-C, Intel Xeon Platinum 8259CL, Intel Xeon Platinum 8488C).", "search for forms and paths on the learned potential PET-MAD, 14 runs (127 to 319 atoms): 2 to 17,036 s each on 8 vCPUs (AMD EPYC, AMD EPYC 9755, Intel Xeon).", "r²SCAN single point, with a search for lower electronic states, in the DFT code, 3 runs (127 to 319 atoms): 40 to 102 s each on one H100.", "PBEsol stresses of the perfect crystal, for its lattice, in the DFT code (2 atoms): 5 s on 16 vCPUs (AMD EPYC).", "PBEsol single point, with a search for lower electronic states, in the DFT code, 3 runs (127 to 319 atoms): 24 to 53 s each on one H100.", "RPBE stresses of the perfect crystal, for its lattice, in the DFT code (2 atoms): 7 s on 16 vCPUs (AMD EPYC).", "RPBE single point, with a search for lower electronic states, in the DFT code, 3 runs (127 to 319 atoms): 25 to 47 s each on one H100.", "r²SCAN single point, with a search for lower electronic states, in the DFT code, 2 runs (128 to 320 atoms): 32 to 96 s each on one H200.", "PBEsol single point, with a search for lower electronic states, in the DFT code, 2 runs (128 to 320 atoms): 19 to 37 s each on one H200.", "RPBE single point, with a search for lower electronic states, in the DFT code, 2 runs (128 to 320 atoms): 20 to 40 s each on one H200.", "r²SCAN relaxations of forms, paths and saddles in the DFT code, 8 runs (127 atoms): 68 to 1,165 s each on 8 vCPUs (AMD EPYC, Intel Xeon).", "r²SCAN relaxations of forms, paths and saddles in the DFT code, 2 runs (127 atoms): 18 to 28 s each on one H100.", "force constants on the learned potential PET-MAD, from which DFT's optimiser starts (127 atoms): 48 s on 8 vCPUs (AMD EPYC 9755).", "r²SCAN single point, with a search for lower electronic states, in the DFT code, 3 runs (127 atoms): 310 to 814 s each on 16 vCPUs (AMD EPYC, Intel Xeon 6975P-C, Intel Xeon Platinum 8488C)."]}